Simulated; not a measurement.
{"material": "amorphous Sn₆₆Zn₁₅Ga₁₂Ge₇ oxide", "family": "amorphous oxide semiconductors", "design": {"base": "Sn", "second": "Zn", "second_percent": 15, "third": "Ga", "third_percent": 12, "fourth": "Ge", "fourth_percent": 7}, "nominal_atomic_percent": {"Ga": 4.3, "Ge": 2.51, "O": 64.16, "Sn": 23.66, "Zn": 5.38}, "method": "One cell of this glass, which learned potentials quenched from the melt and DFT then relaxed. One cell's values scatter about the glass's. Springs kept the hot anions from pairing. So fast a quench leaves more disorder than a real glass has, and the composition may really crystallise or unmix. VASP then calculated the cells in r²SCAN+rVV10 at one k-point, without spin. A cell counts as relaxed if no force is over 0.15 eV/Å. A learned potential proposes how the ions follow a strain or a field, and directions in which it slides are pinned. That can leave one cell's modulus a fifth too high. The moduli are Voigt's averages, an upper bound. Neighbours are counted within 1.32 times the cation's usual distance to its three nearest anions, and their means are over the cations. The mean bond length averages each kind of bond's median. The formation energy is from the elements' crystals and molecules, whose runs had their own cutoff and k-meshes, with no correction. The electrons' responses are plain r²SCAN's. The spectrum is of independent electrons on a finer mesh, with the empty bands raised by HSE06's shift. Tauc's line is fitted where α is 30,000 to 200,000 per cm, and no gap is given where it ends well below the cells' lowest transitions. The index is at 633 nm, from ε∞ in a finite field, with that spectrum's dispersion.", "check_against_measurements": {"summary": "Against measurements on dense films and bulk glasses of oxides and oxynitrides, this method's mean error, and its root-mean-square error in a change, were: density 1% low and 5% (45 cases); Young's modulus 18% low and 21% (29 cases); index 1% high and 3% (34 cases); dielectric constant κ 3% low and 37% (76 cases); Tauc gap 13% low and 23% (31 cases, and 1 with no value). Over amorphous materials of all sorts, they were 1% high and 2% for 50 bond lengths, and 1% high and 13% for 53 coordination numbers. No formation energy or thermal conductivity was compared.", "properties": {"density": {"bar": "met", "least_change_taken_as_resolved": "12%"}, "Young's modulus": {"bar": "missed, with an error in a change of 21% (23% among films), against a bar of 11% and 64% for predicting no change", "least_change_taken_as_resolved": "26%"}, "refractive index": {"bar": "missed, with an error in a change of 4.1% among films, against a bar of 3.5% and 19% for predicting no change", "least_change_taken_as_resolved": "7%"}, "dielectric constant κ": {"bar": "missed, with an error in a change of 37% (45% among films), against a bar of 15% and 90% for predicting no change", "least_change_taken_as_resolved": "57%"}, "mean bond length": {"bar": "missed, with an error in a change of 2.7% among films, against a bar of 2% and 22% for predicting no change", "least_change_taken_as_resolved": "4%"}, "mean coordination number": {"bar": "missed, with an error in a change of 13% (15% among films), against a bar of 10% and 69% for predicting no change", "least_change_taken_as_resolved": "17%"}}}, "atoms_in_the_cell": {"Ga": 4, "Ge": 3, "O": 65, "Sn": 24, "Zn": 5}, "density_g_per_cm3": 5.974, "youngs_modulus_gpa": 101.992, "mean_coordination": 5.333, "mean_bond_length_angstrom": 2.026, "formation_energy_ev_per_atom": -1.74, "bulk_modulus_gpa": 91.038, "shear_modulus_gpa": 38.831, "failures": [], "structure_from_the_learned_potential": {"cubic_cell_side_angstrom": 10.974, "positions_angstrom": {"Ga": [[4.868, 8.783, 8.454], [8.587, 8.924, 3.382], [0.595, 5.224, 4.206], [9.862, 7.558, 5.926]], "Ge": [[6.634, 8.415, 0.342], [1.88, 4.973, 9.395], [10.532, 3.299, 7.822]], "O": [[2.907, 9.878, 1.969], [2.28, 8.985, 4.872], [7.094, 5.431, 6.256], [1.003, 0.462, 3.249], [9.85, 9.629, 1.996], [2.345, 5.059, 4.892], [10.63, 8.474, 10.133], [7.386, 3.514, 0.853], [9.623, 1.307, 3.184], [9.563, 1.217, 5.76], [7.667, 7.591, 4.485], [4.381, 2.886, 6.976], [8.367, 7.567, 7.05], [3.992, 6.457, 2.675], [6.697, 6.405, 0.199], [3.939, 0.399, 6.757], [9.909, 5.305, 1.188], [0.663, 3.063, 6.407], [1.662, 3.884, 10.882], [8.219, 0.68, 0.093], [4.669, 4.005, 1.594], [2.748, 2.1, 9.351], [7.57, 10.358, 3.82], [5.491, 7.015, 8.125], [10.657, 1.674, 8.551], [10.612, 2.385, 0.616], [9.974, 8.94, 4.735], [6.321, 4.461, 9.144], [2.382, 2.883, 2.168], [1.654, 6.6, 9.909], [4.828, 3.527, 4.147], [6.007, 9.275, 7.06], [7.397, 8.118, 1.943], [3.694, 4.868, 10.139], [8.646, 3.544, 9.543], [0.011, 3.539, 3.629], [1.154, 8.143, 2.585], [5.24, 2.24, 10.308], [1.135, 10.181, 8.133], [6.603, 1.295, 8.461], [5.04, 8.817, 3.065], [5.021, 7.013, 5.051], [4.909, 8.057, 10.44], [2.575, 5.055, 7.773], [9.152, 3.789, 6.902], [6.992, 5.407, 2.976], [8.718, 6.174, 9.284], [0.199, 4.488, 8.872], [0.432, 0.026, 0.344], [6.548, 1.528, 2.745], [1.457, 5.37, 2.515], [4.407, 10.46, 9.255], [4.299, 0.427, 3.799], [10.818, 7.822, 7.55], [7.564, 8.854, 9.921], [2.209, 9.061, 10.593], [10.121, 5.983, 4.978], [2.564, 2.246, 4.911], [3.424, 1.005, 0.735], [6.525, 1.132, 5.734], [0.902, 0.148, 5.817], [3.09, 8.495, 7.744], [7.865, 3.308, 4.135], [5.816, 10.015, 0.81], [8.906, 10.105, 7.866]], "Sn": [[4.671, 1.748, 5.251], [8.357, 5.091, 0.038], [7.952, 1.311, 4.313], [0.371, 3.954, 1.536], [6.41, 3.511, 2.678], [3.338, 4.558, 3.102], [0.576, 9.071, 0.887], [2.799, 0.911, 2.631], [7.269, 2.173, 10.212], [9.08, 8.196, 8.838], [6.474, 7.407, 6.299], [5.25, 5.994, 9.804], [9.745, 0.678, 1.314], [7.859, 4.815, 7.968], [2.603, 3.707, 6.385], [6.037, 7.093, 3.293], [0.266, 1.804, 4.629], [4.533, 1.433, 8.532], [3.905, 10.018, 0.181], [10.467, 0.119, 7.271], [3.15, 8.236, 3.219], [1.361, 8.242, 8.891], [2.506, 10.043, 6.554], [3.573, 3.022, 0.166]], "Zn": [[7.107, 10.849, 7.243], [0.938, 1.573, 10.155], [8.258, 5.105, 4.672], [0.573, 9.615, 3.941], [5.925, 10.59, 2.746]]}}, "structure_relaxed_by_dft": {"cubic_cell_side_angstrom": 10.942, "positions_angstrom": {"Ga": [[4.856, 8.755, 8.423], [8.568, 8.899, 3.375], [0.604, 5.235, 4.185], [9.823, 7.531, 5.918]], "Ge": [[6.607, 8.39, 0.339], [1.871, 4.961, 9.38], [10.484, 3.295, 7.811]], "O": [[2.905, 9.834, 1.966], [2.289, 8.948, 4.872], [7.033, 5.388, 6.225], [0.996, 0.469, 3.238], [9.815, 9.592, 1.989], [2.356, 5.068, 4.877], [10.583, 8.439, 10.12], [7.38, 3.496, 0.848], [9.598, 1.307, 3.185], [9.535, 1.234, 5.761], [7.634, 7.565, 4.481], [4.378, 2.903, 6.961], [8.323, 7.512, 7.042], [3.988, 6.44, 2.62], [6.673, 6.38, 0.202], [3.93, 0.408, 6.734], [9.895, 5.308, 1.181], [0.667, 3.069, 6.403], [1.659, 3.857, 10.86], [8.194, 0.66, 0.095], [4.664, 3.997, 1.57], [2.742, 2.103, 9.291], [7.543, 10.328, 3.834], [5.468, 6.977, 8.094], [10.617, 1.66, 8.529], [10.557, 2.388, 0.613], [9.939, 8.933, 4.748], [6.281, 4.429, 9.105], [2.388, 2.875, 2.18], [1.659, 6.586, 9.916], [4.825, 3.53, 4.127], [5.964, 9.238, 6.992], [7.395, 8.094, 1.933], [3.683, 4.837, 10.093], [8.625, 3.522, 9.497], [0.016, 3.542, 3.619], [1.149, 8.1, 2.592], [5.234, 2.211, 10.293], [1.126, 10.146, 8.116], [6.602, 1.29, 8.422], [5.034, 8.794, 3.084], [4.981, 6.946, 5.015], [4.875, 8.028, 10.411], [2.556, 5.087, 7.747], [9.126, 3.811, 6.864], [6.993, 5.394, 2.944], [8.677, 6.154, 9.261], [0.191, 4.491, 8.857], [0.448, 0.029, 0.36], [6.52, 1.523, 2.735], [1.466, 5.369, 2.486], [4.395, 10.439, 9.218], [4.273, 0.425, 3.801], [10.789, 7.778, 7.537], [7.5, 8.816, 9.855], [2.196, 9.044, 10.558], [10.087, 5.967, 4.958], [2.562, 2.262, 4.911], [3.402, 0.996, 0.718], [6.502, 1.145, 5.725], [0.915, 0.154, 5.799], [3.078, 8.453, 7.716], [7.847, 3.299, 4.125], [5.797, 9.985, 0.813], [8.876, 10.055, 7.832]], "Sn": [[4.657, 1.762, 5.236], [8.341, 5.074, 0.041], [7.931, 1.31, 4.31], [0.373, 3.941, 1.534], [6.399, 3.504, 2.662], [3.339, 4.554, 3.085], [0.578, 9.038, 0.895], [2.79, 0.903, 2.617], [7.255, 2.155, 10.177], [9.048, 8.167, 8.816], [6.431, 7.363, 6.268], [5.229, 5.971, 9.779], [9.72, 0.676, 1.318], [7.818, 4.808, 7.936], [2.6, 3.725, 6.378], [6.023, 7.065, 3.27], [0.275, 1.813, 4.627], [4.533, 1.441, 8.497], [3.893, 9.984, 0.17], [10.433, 0.113, 7.245], [3.146, 8.202, 3.218], [1.356, 8.207, 8.869], [2.507, 10.015, 6.543], [3.566, 3.006, 0.158]], "Zn": [[7.086, 10.796, 7.201], [0.943, 1.563, 10.12], [8.254, 5.079, 4.671], [0.573, 9.59, 3.943], [5.904, 10.561, 2.751]]}}, "run_times": ["melt and quench on the learned potential PET-MAD-S 1.6 (with VASP's single points, to correct its pressure), 6 runs (98 to 103 atoms): 1,756 to 3,436 s each on 16 vCPUs (AMD EPYC, Intel Xeon).", "r²SCAN+rVV10 relaxation in VASP, 6 runs (98 to 103 atoms): 764 to 2,220 s each on 16 vCPUs (AMD EPYC, Intel Xeon).", "r²SCAN response to a field in VASP, 4 runs (98 to 100 atoms): 2,216 to 3,362 s each on 16 vCPUs (AMD EPYC, Intel Xeon).", "r²SCAN+rVV10 force constants in VASP, 4 runs (98 to 100 atoms): 1,090 to 2,278 s each on 16 vCPUs (AMD EPYC, Intel Xeon).", "r²SCAN+rVV10 elastic constants in VASP, with no result, 2 runs: 2,490 to 2,519 s each on 16 vCPUs (AMD EPYC, Intel Xeon).", "HSE06 levels in VASP, 4 runs (98 to 100 atoms): 264 to 387 s each on 16 vCPUs (AMD EPYC).", "r²SCAN optical spectrum in VASP, 4 runs (98 to 100 atoms): 944 to 1,715 s each on 16 vCPUs (AMD EPYC, Intel Xeon).", "r²SCAN+rVV10 elastic constants in VASP, 4 runs (98 to 103 atoms): 2,593 to 4,144 s each on 16 vCPUs (AMD EPYC, Intel Xeon)."]}